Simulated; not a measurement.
{"formula": "Y5SbTe5", "space_group": "C2/m", "property": "surface energy and work function", "of": {"face": "(1 0 1)", "termination": "Y5SbTe5, with Y5SbTe5 at 3.06 Å beneath it as cut"}, "method": {"name": "r²SCAN+rVV10 on a slab", "program": "dft", "known_error": "In our r²SCAN tests, work functions were 0.2 eV too low on average and up to 0.7 (37 faces of 16 crystals), and five elements' mean surface energies within 21% of measurement; compounds' are untested."}, "notes": ["The surface stress is rough: in our test on one face of a metal, it went from 0.8 to 1.9 N/m with the mesh and the thickness.", "The cut breaks 7.1 Y–Te (3.02 to 3.13 Å) and 1.8 Y–Sb (3.02 Å) bonds per nm², for the two new faces together.", "The slab is bare and stoichiometric. A learned potential (PET-OMat) chose its cut and starting positions, from which r²SCAN+rVV10 relaxed it. A reconstruction may have been missed, and no other thickness was tried.", "The values leave out spin–orbit coupling."], "structure": {"cell": {"a": 13.679, "b": 6.145, "c": 8.643, "beta": 108.38}, "sites": [["Y", "2a", 0, 0, 0], ["Y", "4i", 0.3368, 0, 0.1689], ["Y", "4i", 0.3374, 0, 0.6684], ["Sb", "2b", 0, 0.5, 0], ["Te", "2d", 0, 0.5, 0.5], ["Te", "4i", 0.1648, 0, 0.3372], ["Te", "4i", 0.1658, 0, 0.8289]], "relaxed_in": "r²SCAN+rVV10", "starting_structure": "a calculated one from the Alexandria database", "slab": {"atoms": 44, "thickness_A": 12.2, "surface_cell": {"a": 6.14, "b": 18.34, "gamma": 90.0}}}, "values": {"surface_energy_J_per_m2": 0.6, "work_function_eV": 3.48, "tensile_surface_stress_averaged_over_directions_N_per_m": 1.1, "outer_atoms_move_out_from_slab_middle_A": {"Y": {"least": -0.29, "greatest": -0.15}, "Te": {"least": 0.05, "greatest": 0.41}, "Sb": 0.19}}, "ground_state": {"method": "r²SCAN+rVV10", "program": "dft", "energy_above_hull_meV_per_atom": 0, "magnetic_order": "none"}, "run_times": {"this_property": ["The learned potential PET-OMat, first guess at the structure, which DFT may not use (11 atoms): 8 s on 4 vCPUs (AMD EPYC).", "The learned potential PET-OMat, screening and relaxations of candidate slabs, 3 runs (at most 112 atoms): from 38 s (1 face) to 3.1 min (15 faces) on 16 vCPUs (AMD EPYC), summing to 4.4 min.", "r²SCAN+rVV10 relaxation in a fixed cell, 4 runs (cell with vacuum): from 42 s (44 atoms, 15 k-points, 4 steps) to 1.7 min (44 atoms, 20 k-points, 4 steps) on 16 vCPUs, summing to 4.2 min.", "r²SCAN+rVV10 single point, 8 runs: from 19 s (11 atoms, 648 k-points) to 1.7 min (44 atoms, 40 k-points, cell with vacuum) on 16 vCPUs, summing to 6.7 min.", "Together these used 4.1 vCPU-hours.", "These runs were for 4 cuts of its faces together."]}}